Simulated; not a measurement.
{"series": "Guests put into the same voids of amorphous Ti₃₈B₂₅N₃₇, in which only the guest changes", "guest": "Sb", "host": "amorphous Ti₃₈B₂₅N₃₇", "what": "One extra Sb atom, put in turn into each cell's roomiest void and the roomiest that lies 4.5 Å or more from that, and the lowest way that was found out of the place in which it comes to rest. That can be the site of a host atom, which it has pushed away. These are single hops, often uphill or with neighbours moving too, and not a path across the film.", "method": "Plane-wave PAW DFT in our DFT code, in neutral cells at the host's own lattice, with a Gaussian smearing of 0.1 eV and no vibrational terms. r²SCAN relaxed the atoms to about 0.025 eV/Å, and ran climbing-image elastic bands to 0.06, at the one k-point (¼, ¼, ¼) and without the program's default test that a top has only one unstable direction. Its energies are single points with a search for lower electronic states, on a shifted 2×2×2 mesh, with a smooth cutoff centred on 510 eV, and are extrapolated to no smearing. PBEsol and RPBE have the same structures, scaled to the host's volume in that functional, with no relaxation or search of their own, so a very low barrier can come out negative. They start from r²SCAN's state, or for a foreign guest from V to Ni afresh, with a moment on it.", "search": "The learned potential PET-MAD-S 1.6 let the guest fall, up to six times, to any lower state that it found within 2 Å or behind a barrier under 0.3 eV. It then pulled it in up to 16 directions until it rested in a well 2 Å or more away, and relaxed up to six of those paths. r²SCAN ran up to four of the lowest. From r²SCAN's start, another learned potential then made bands to up to 32 points around the guest, and r²SCAN ran up to three of the lowest. Where r²SCAN met a lower start, both searches proposed again from there, for up to six rounds in all. r²SCAN's lowest band from the last start that moves the guest 1.8 Å or more is given, with any that ends in a well preferred.", "definitions": "The solution energy is the cell's with the guest, less the host's and that of an atom of the guest's element. Where the host relaxed to a lower state once the guest was taken out, that state is the reference (host_settled_by_eV). The barrier is the path's top over its start, and the top over the element is the sum of those two. Any settling of the glass along the path counts in its top and end. An element's reference is its crystal, relaxed in each functional: rhombohedral Sb. A rate is (kT/h) exp(−barrier/kT), with that prefactor assumed, for a guest that is already at the start. It ignores the hop back, and so is no rate of diffusion. Neighbours lie within 0.45 Å of the sum of the two covalent radii. Charges and volumes are Bader's, and are null where the program warned of unstable basins at or beside the guest, and for Be, whose charges proved erratic. Moments are Hirshfeld's, and in a host that is otherwise no magnet a small one on the cell alone may be an artefact. atoms_near lists those within 3.6 Å of the guest, by their x, y and z from it in Å. band is at the one k-point, and gives each image's distance of the guest from its start in Å, and its energy in eV. Of the other bands, an unfinished one was usually stopped as too high, so its top is no saddle, and one to no well ends under 0.05 eV below its top. band's_warnings are the program's own codes. estimated_change_at_a_relaxed_volume_eV comes from the pressures and the bulk modulus, and isn't included in any value.", "lab_check": "This missed its check. It rests on three loose measurements of Cu's activation energy, with a mark of 25% on average. The last probably includes the energy of solution, and our mean top over the element is 58% under it. We found no value that we could use for amorphous Ta–N, Ta–Si–N, Ti–Si–N, W–N or a carbide. In 32 scored cases in metallic glasses the same barrier was on average 53% off, and too low in all. So these single hops' barriers and rates shouldn't be taken for those of long-range diffusion. No solution energy was checked.", "known_errors": "Sites differ, so in nitrides and carbides a case's mean solution energy has a standard error of about 0.24 eV (34% of its typical size), and its mean barrier one of 0.23 eV (18%). In other hosts those are 0.16 eV (26%) and 0.18 eV (16%). A missed path leaves a barrier too high, and a missed site leaves a solution energy too high and usually its barrier too low. A settling of the glass that no run exposed counts as binding, and leaves a solution energy too low. The later rounds of the search lowered the first round's top by over 0.1 eV in 161 of 791 voids. In 5% of hops the motion across the top is chiefly the host's, so the barrier of the guest's own step may differ. In 15 cases, a search twice as hard from another seed moved 90 solution energies by a mean of 0.24 eV (31% of their mean size): 22 down and 14 up by over 0.1 eV, and at worst by 2.0. It moved 88 barriers by a mean of 0.29 eV (22% of their mean size): 22 down and 24 up by over 0.1 eV, and at worst by 2.5. It moved those 15 cases' mean barriers by a mean of 0.16 eV (12% of their mean size). Going from the one k-point to the mesh moved 1309 barriers of voids and vacancies by a mean of 0.05 eV (5% of their mean size), and a 3×3×3 mesh then moved 16 voids' barriers by a mean of 0.02 eV (1% of their mean size). VASP's r²SCAN, on the same structures, differed from 23 barriers by a mean of 0.005 eV (0.5% of their mean size). The test of a top's order left 13 voids' barriers unchanged, 12 of them in metallic glasses. Three more, in trial cells of nitrides, gave no comparison, as the repeat found a lower start. No larger cell was tried.", "the_host": {"cells": "3 periodic cells with no surface, chosen from four or five for a low energy and no strong Bragg peak, though so small a cell can be partly ordered or demixed. Learned potentials quenched them from the melt (NEP89, under 1 GPa, at about 7 and 8 K/ps; PET-MAD-S 1.6 at about 300 K/ps), with springs to keep hot anions from pairing. The learned PET-MAD-S 1.6 annealed each briefly and kept whichever of 400 or more local disturbances, swaps of unlike atoms among them, lowered it, and r²SCAN relaxed it to about zero stress. Such a glass can still settle further, and a deposited film can be more porous, less pure or crystalline.", "atoms_in_a_cell": {"B": 30, "N": 45, "Ti": 45}, "in_r²SCAN_without_spin": {"density_g_cm3": 4.27, "one_cell's_rough_bulk_modulus_GPa": 180, "states_at_the_Fermi_level_per_eV_and_atom": 0.31, "mean_Bader_charges_e": {"B": 0.27, "N": -1.88, "Ti": 1.7}}}, "over_the_voids": {"top_over_the_element_eV": {"count": 6, "mean": {"r²SCAN": 3.99, "PBEsol": 3.19, "RPBE": 3.71}, "r²SCAN's_range": [3.0, 4.67], "r²SCAN's_standard_error": 0.3, "methods'_agreement_beyond_0.05_eV": {"on_each_member's_sign": {"agree": 6, "disagree": 0}, "on_each_pair's_order": {"agree": 12, "disagree": 2, "too_close_to_tell": 1}}}}, "voids": [{"cell": 1, "top_over_the_element_eV": {"r²SCAN": 3.11, "PBEsol": 2.26, "RPBE": 2.96}, "in_r²SCAN": {"start's_distance_from_the_void_Å": 0.6, "at_the_start": {"neighbours": {"N": {"count": 1, "shortest_Å": 2.27, "mean_Å": 2.27}, "Ti": {"count": 7, "shortest_Å": 2.59, "mean_Å": 3.01}}, "charge_e": -0.11, "volume_Å³": 24.0, "moment_μB": 0.0, "atoms_near": "N -1.41 -1.76 0.27; Ti -1.41 2.09 -0.59; Ti 2.28 -0.05 1.39; N 1.90 1.80 0.63; B -1.59 -1.66 1.71; N 1.51 -1.95 1.51; N -2.78 0.83 -0.12; N 0.49 -1.55 -2.49; Ti -0.69 0.05 -2.89; Ti 0.28 1.89 2.35; B 1.08 2.88 0.04; Ti 2.30 -2.20 -0.38; Ti -1.17 -2.56 -1.60; N 0.26 3.09 -1.19; Ti 0.35 -1.29 3.05; N 3.31 -0.52 -0.38; B -1.84 -0.39 2.85; Ti -0.13 -3.27 1.13; N 1.35 0.44 3.20; N -2.30 -1.16 -2.41"}, "host_atoms_displaced_over_1_Å_at_the_start": {"N": 1}, "rise_in_the_cell's_pressure_on_insertion_GPa": 1.42, "estimated_change_at_a_relaxed_volume_eV": {"solution_energy": -0.05, "barrier": -0.07}, "at_the_top": {"neighbours": {"B": {"count": 2, "shortest_Å": 2.37, "mean_Å": 2.45}, "N": {"count": 1, "shortest_Å": 2.53, "mean_Å": 2.53}, "Ti": {"count": 5, "shortest_Å": 2.51, "mean_Å": 2.78}}, "charge_e": -0.12, "volume_Å³": 24.8, "moment_μB": 0.0, "atoms_near": "B -1.27 -0.82 1.82; Ti -0.78 1.68 -1.69; B -1.04 -2.19 0.70; N -2.21 0.44 -1.15; Ti 1.24 1.76 1.53; N -0.92 -2.39 -0.72; Ti 1.02 -1.61 1.99; N 1.89 -2.02 0.23; Ti 2.94 -0.38 0.44; N 2.61 1.48 -0.22; Ti -2.86 -0.96 0.05; N 2.08 0.10 2.30; B 1.81 2.51 -0.91; N 0.93 2.62 -2.11; B -2.78 0.88 1.94"}, "moving_most_across_the_top": "the guest", "at_the_end": {"neighbours": {"B": {"count": 3, "shortest_Å": 2.51, "mean_Å": 2.57}, "Ti": {"count": 5, "shortest_Å": 2.63, "mean_Å": 2.9}}, "charge_e": -0.46, "volume_Å³": 25.8, "moment_μB": 0.0}, "jump_Å": 3.22, "neighbours_left_behind": 6, "other_atoms_that_moved_over_1_Å": ["Ti 1.6", "N 1.0"], "band": [[0.0, 0.0], [0.0, 0.15], [0.2, 0.39], [0.4, 0.39], [0.8, 0.55], [1.2, 0.58], [1.6, 0.54], [2.0, 0.56], [2.5, 0.52], [2.8, 0.5], [3.2, 0.39]], "other_bands'_tops_eV": ["0.89", "1.75 (unfinished)", "1.88 (unfinished)"], "moved_with_spin": false, "rise_in_the_cell's_pressure_from_start_to_top_GPa": 0.82}}, {"cell": 1, "took_the_site_of_a_host_atom": "N", "top_over_the_element_eV": {"r²SCAN": 3.0, "PBEsol": 2.21, "RPBE": 2.94}, "in_r²SCAN": {"start's_distance_from_the_void_Å": 1.8, "at_the_start": {"neighbours": {"B": {"count": 2, "shortest_Å": 2.25, "mean_Å": 2.42}, "Ti": {"count": 6, "shortest_Å": 2.81, "mean_Å": 3.01}}, "charge_e": -0.53, "volume_Å³": 28.1, "moment_μB": 0.0, "atoms_near": "B -1.75 -0.49 -1.33; B -0.86 0.84 2.30; Ti 0.22 -0.81 -2.68; Ti 1.12 -0.45 2.64; Ti -1.15 -2.61 -0.54; N 1.73 -1.97 1.53; Ti 1.64 -2.53 -0.48; N -1.74 0.15 -2.57; Ti -2.26 -1.21 1.78; N 2.44 0.98 1.76; N -0.70 2.27 2.20; Ti 1.19 2.56 1.59; N -3.30 -0.01 0.46; N 3.21 -0.98 -0.84; B -3.25 -1.13 -0.53; N 0.49 3.48 -0.08; N -2.00 2.92 -0.02; N 0.43 -2.81 -2.19"}, "host_atoms_displaced_over_1_Å_at_the_start": {"B": 1, "N": 3}, "rise_in_the_cell's_pressure_on_insertion_GPa": 1.12, "estimated_change_at_a_relaxed_volume_eV": {"solution_energy": -0.03, "barrier": -0.05}, "at_the_top": {"neighbours": {"B": {"count": 1, "shortest_Å": 2.55, "mean_Å": 2.55}, "Ti": {"count": 6, "shortest_Å": 2.64, "mean_Å": 2.93}}, "charge_e": -0.58, "volume_Å³": 27.7, "moment_μB": 0.0, "atoms_near": "B -0.63 -1.16 -2.18; Ti 1.81 -1.08 1.60; N -2.61 -0.69 -0.47; Ti 1.98 1.91 0.41; N -1.41 2.14 -1.18; Ti -1.61 -2.18 0.81; Ti -2.50 0.09 1.48; B -0.41 -0.83 2.94; Ti -1.34 2.73 0.74; B -0.19 2.78 -1.64; N 0.81 3.08 -0.65; N 3.20 0.28 0.57; N -0.45 -0.24 -3.23; Ti 0.78 1.23 2.96; B -2.36 -1.77 -1.48; B 0.07 -2.38 2.34; N -1.11 1.87 2.70; N 2.39 -2.52 0.33"}, "moving_most_across_the_top": "the guest", "at_the_end": {"neighbours": {"B": {"count": 1, "shortest_Å": 2.45, "mean_Å": 2.45}, "Ti": {"count": 6, "shortest_Å": 2.6, "mean_Å": 2.78}}, "charge_e": -0.6, "volume_Å³": 26.9, "moment_μB": 0.0}, "jump_Å": 2.21, "neighbours_left_behind": 5, "other_atoms_that_moved_over_1_Å": ["B 2.6", "N 2.5", "N 2.1", "N 1.1"], "band": [[0.0, 0.0], [0.2, 0.39], [0.2, 0.7], [0.2, 0.68], [0.1, 1.56], [0.1, 1.77], [0.5, 1.82], [1.5, 2.21], [2.0, 1.92], [2.1, 1.98], [2.2, 1.59]], "moved_with_spin": false, "rise_in_the_cell's_pressure_from_start_to_top_GPa": 0.72}}, {"cell": 2, "top_over_the_element_eV": {"r²SCAN": 4.57, "PBEsol": 3.87, "RPBE": 4.41}, "in_r²SCAN": {"start's_distance_from_the_void_Å": 0.8, "at_the_start": {"neighbours": {"Ti": {"count": 8, "shortest_Å": 2.56, "mean_Å": 2.84}}, "charge_e": -0.92, "volume_Å³": 24.4, "moment_μB": 0.0, "atoms_near": "Ti -1.36 -2.11 0.49; Ti 0.12 2.25 1.23; Ti 1.06 -1.40 -1.97; Ti 2.27 1.20 -0.75; B -2.08 -0.13 1.86; N -1.44 1.18 2.13; N 0.75 2.72 -0.61; Ti 0.20 -0.23 2.92; Ti 1.76 -2.29 0.57; N -2.86 -0.50 0.64; N -1.70 0.72 -2.37; N 0.27 -2.97 -0.71; N 2.98 -0.75 -0.13; Ti -1.12 2.47 -1.56; N 1.80 0.33 -2.58; N 1.37 1.39 2.55; Ti 2.73 0.17 1.79; B -1.60 -0.56 -3.08; N -0.36 -1.31 -3.32"}, "host_atoms_displaced_over_1_Å_at_the_start": {"N": 1}, "rise_in_the_cell's_pressure_on_insertion_GPa": 2.73, "estimated_change_at_a_relaxed_volume_eV": {"solution_energy": -0.16, "barrier": -0.08}, "at_the_top": {"neighbours": {"N": {"count": 1, "shortest_Å": 2.18, "mean_Å": 2.18}, "Ti": {"count": 6, "shortest_Å": 2.49, "mean_Å": 2.8}}, "charge_e": -0.18, "volume_Å³": 24.0, "moment_μB": 0.0, "cell's_moment_μB": 0.5, "atoms_near": "N -0.14 0.25 -2.16; Ti -0.87 -1.69 -1.60; N 1.80 -1.45 1.10; Ti 0.59 2.53 0.74; Ti 0.03 -2.43 1.17; N -0.40 1.33 2.34; Ti 1.25 0.15 2.43; B 0.77 1.33 -2.44; N 1.45 2.19 -1.43; N -1.24 2.72 -0.11; Ti 1.99 -2.17 -0.88; Ti 3.11 0.01 0.44; N 2.33 1.62 1.39; N -1.47 -3.03 -0.22; Ti -1.96 2.32 1.62"}, "moving_most_across_the_top": "the guest", "at_the_end": {"neighbours": {"N": {"count": 2, "shortest_Å": 2.15, "mean_Å": 2.22}, "Ti": {"count": 7, "shortest_Å": 2.52, "mean_Å": 2.82}}, "charge_e": -0.13, "volume_Å³": 23.1, "moment_μB": 0.0}, "jump_Å": 2.35, "neighbours_left_behind": 4, "other_atoms_that_moved_over_1_Å": ["Ti 1.7", "N 1.1"], "band": [[0.0, 0.0], [0.3, 0.32], [0.4, 0.16], [0.3, 0.25], [0.3, 0.21], [0.4, 0.15], [0.5, 0.11], [0.4, 0.42], [0.8, 0.87], [1.8, 2.4], [2.4, 2.18]], "other_bands'_tops_eV": ["3.90 (unfinished)", "4.68 (unfinished)", "5.09 (unfinished)"], "moved_with_spin": false, "rise_in_the_cell's_pressure_from_start_to_top_GPa": 0.65}}, {"cell": 2, "top_over_the_element_eV": {"r²SCAN": 4.67, "PBEsol": 4.15, "RPBE": 4.18}, "in_r²SCAN": {"start's_distance_from_the_void_Å": 0.2, "at_the_start": {"neighbours": {"B": {"count": 1, "shortest_Å": 2.43, "mean_Å": 2.43}, "N": {"count": 4, "shortest_Å": 2.2, "mean_Å": 2.33}, "Ti": {"count": 6, "shortest_Å": 2.71, "mean_Å": 2.89}}, "charge_e": 0.83, "volume_Å³": 17.3, "moment_μB": 0.0, "atoms_near": "N 1.40 -0.73 1.52; N -1.61 0.17 1.48; N -1.77 0.94 -1.34; B -1.49 -0.42 -1.87; N 2.23 0.89 -0.81; Ti 0.29 0.62 2.62; Ti 1.66 -0.49 -2.15; Ti 1.31 -2.45 0.56; B 2.30 1.67 0.43; N 1.18 2.33 1.22; Ti -2.84 -0.69 -0.06; B -0.92 -2.73 0.74; Ti -0.82 -2.52 -1.49; Ti -0.91 2.80 -0.86; B -1.69 -0.88 2.53; N 1.31 -2.51 -1.61; B -0.76 -2.35 2.36; B -0.61 -1.02 -3.23; Ti 3.47 -0.42 0.08"}, "host_atoms_displaced_over_1_Å_at_the_start": {}, "rise_in_the_cell's_pressure_on_insertion_GPa": 3.11, "estimated_change_at_a_relaxed_volume_eV": {"solution_energy": -0.2, "barrier": -0.33}, "at_the_top": {"neighbours": {"B": {"count": 1, "shortest_Å": 2.46, "mean_Å": 2.46}, "N": {"count": 4, "shortest_Å": 2.17, "mean_Å": 2.35}, "Ti": {"count": 6, "shortest_Å": 2.86, "mean_Å": 2.99}}, "charge_e": 0.88, "volume_Å³": 18.2, "moment_μB": 0.0, "atoms_near": "N -1.68 -0.07 1.38; N 1.75 -1.01 1.17; N -1.74 0.76 -1.43; B -1.41 -0.59 -1.93; N 2.20 0.73 -0.97; N 1.28 2.26 0.97; B 2.35 1.51 0.25; Ti 1.63 -0.65 -2.26; Ti 0.54 -1.00 2.63; Ti -0.85 2.64 -0.94; Ti -2.85 -0.89 -0.18; Ti 1.21 -2.74 0.33; B -1.03 -2.97 0.56; B -1.77 -1.12 2.41; Ti -0.86 -2.72 -1.65; N 1.27 -2.68 -1.79; Ti 3.41 -0.63 -0.06; B -0.76 -2.65 2.18"}, "moving_most_across_the_top": "Ti, 2.9 Å from the guest", "at_the_end": {"neighbours": {"B": {"count": 2, "shortest_Å": 2.52, "mean_Å": 2.58}, "N": {"count": 2, "shortest_Å": 2.11, "mean_Å": 2.12}, "Ti": {"count": 5, "shortest_Å": 2.9, "mean_Å": 3.09}}, "charge_e": 1.01, "volume_Å³": 18.8, "moment_μB": 0.0}, "jump_Å": 2.36, "neighbours_left_behind": 8, "other_atoms_that_moved_over_1_Å": ["Ti 3.1"], "band": [[0.0, 0.0], [0.1, 0.34], [0.2, 0.73], [0.2, 0.8], [0.3, 0.5], [0.4, -0.19], [0.5, -0.23], [0.8, -0.08], [1.5, 0.3], [2.1, -0.04], [2.4, -0.22]], "other_bands'_tops_eV": ["1.11", "1.29", "1.29"], "moved_with_spin": false, "rise_in_the_cell's_pressure_from_start_to_top_GPa": 1.94}}, {"cell": 3, "top_over_the_element_eV": {"r²SCAN": 4.4, "PBEsol": 3.23, "RPBE": 3.92}, "in_r²SCAN": {"start's_distance_from_the_void_Å": 4.6, "at_the_start": {"neighbours": {"N": {"count": 1, "shortest_Å": 2.3, "mean_Å": 2.3}, "Ti": {"count": 6, "shortest_Å": 2.68, "mean_Å": 3.02}}, "charge_e": -0.18, "volume_Å³": 25.6, "moment_μB": 0.0, "atoms_near": "N 1.79 0.68 1.26; N -0.22 -0.75 -2.51; Ti -0.34 2.58 -0.63; Ti 1.12 -1.89 -1.64; B 1.69 2.08 0.87; Ti -1.98 -1.70 1.23; B 1.55 0.01 2.52; B 0.98 0.23 -2.89; N -2.92 -1.02 -0.46; Ti -3.03 0.87 0.37; N 0.56 2.86 1.36; N -0.06 -2.85 1.51; N -2.28 -0.05 2.28; Ti 3.15 -0.64 0.47; B -0.68 -3.22 0.24; B 0.75 1.92 -2.64; Ti -1.32 0.81 -3.00; Ti -1.85 -2.43 -1.64; N 0.06 -3.42 -1.05; N 2.70 -2.33 -0.49"}, "host_atoms_displaced_over_1_Å_at_the_start": {"B": 3, "N": 4, "Ti": 5}, "rise_in_the_cell's_pressure_on_insertion_GPa": 2.5, "estimated_change_at_a_relaxed_volume_eV": {"solution_energy": -0.14, "barrier": -0.22}, "at_the_top": {"neighbours": {"B": {"count": 2, "shortest_Å": 2.3, "mean_Å": 2.35}, "Ti": {"count": 5, "shortest_Å": 2.62, "mean_Å": 2.94}}, "charge_e": -0.18, "volume_Å³": 26.5, "moment_μB": 0.0, "atoms_near": "B -1.31 0.55 -1.82; B -0.28 2.38 -0.09; Ti 1.97 1.68 -0.43; Ti -2.48 -1.18 0.00; N -0.56 -1.53 2.37; Ti 0.60 -0.36 -2.81; N -1.19 -2.63 -0.55; Ti 0.41 2.24 2.00; N -2.53 -0.34 -1.75; N 2.31 1.46 1.61; B -1.08 -0.36 3.04; N -0.48 0.92 3.12; Ti -0.35 -3.15 1.26; N 1.69 -1.91 -2.29; N -0.79 1.16 -3.13; Ti -3.14 1.42 -0.64; N -3.37 0.16 1.09; B 3.37 0.58 1.00"}, "moving_most_across_the_top": "Ti, 2.7 Å from the guest", "at_the_end": {"neighbours": {"B": {"count": 2, "shortest_Å": 2.33, "mean_Å": 2.39}, "Ti": {"count": 4, "shortest_Å": 2.64, "mean_Å": 2.93}}, "charge_e": -0.12, "volume_Å³": 27.4, "moment_μB": 0.0}, "jump_Å": 1.81, "neighbours_left_behind": 4, "other_atoms_that_moved_over_1_Å": ["Ti 2.3", "Ti 1.2"], "band": [[0.0, 0.0], [0.3, 0.21], [0.9, 1.06], [1.5, 1.15], [1.7, 1.17], [1.7, 1.27], [1.9, 1.38], [2.2, 1.49], [2.3, 1.22], [2.1, 1.03], [1.8, 0.95]], "other_bands'_tops_eV": ["1.80", "3.19"], "moved_with_spin": false, "rise_in_the_cell's_pressure_from_start_to_top_GPa": 1.57}}, {"cell": 3, "top_over_the_element_eV": {"r²SCAN": 4.17, "PBEsol": 3.45, "RPBE": 3.82}, "in_r²SCAN": {"start's_distance_from_the_void_Å": 1.1, "at_the_start": {"neighbours": {"B": {"count": 2, "shortest_Å": 2.56, "mean_Å": 2.58}, "N": {"count": 1, "shortest_Å": 2.13, "mean_Å": 2.13}, "Ti": {"count": 5, "shortest_Å": 2.8, "mean_Å": 3.04}}, "charge_e": -0.04, "volume_Å³": 25.0, "moment_μB": 0.0, "atoms_near": "N 1.68 1.17 -0.59; B -0.38 -1.88 1.69; B -0.66 -0.74 -2.40; N -1.42 -2.15 0.65; Ti -1.89 0.97 -1.82; B 2.31 0.37 -1.63; Ti -0.35 1.24 2.55; Ti 1.78 -2.30 -0.08; N 2.36 -1.06 -1.50; B -0.18 2.98 0.89; N -0.54 -1.00 2.90; Ti 2.78 1.11 1.11; N 1.00 2.54 1.68; N -0.01 -1.98 -2.64; N 0.80 -2.78 1.71; B -0.24 0.61 -3.33; Ti -0.95 -3.06 -1.21; N -0.36 1.95 -2.79; N -0.18 3.42 -0.47; Ti 1.31 2.78 -1.67; B -2.82 -1.99 0.63"}, "host_atoms_displaced_over_1_Å_at_the_start": {"B": 1, "N": 3}, "rise_in_the_cell's_pressure_on_insertion_GPa": 2.76, "estimated_change_at_a_relaxed_volume_eV": {"solution_energy": -0.17, "barrier": -0.17}, "at_the_top": {"neighbours": {"B": {"count": 1, "shortest_Å": 2.65, "mean_Å": 2.65}, "N": {"count": 2, "shortest_Å": 2.01, "mean_Å": 2.05}, "Ti": {"count": 5, "shortest_Å": 2.8, "mean_Å": 3.13}}, "charge_e": 0.81, "volume_Å³": 20.1, "moment_μB": 0.0, "atoms_near": "N -0.48 1.44 1.32; N 1.63 1.23 -0.45; B -0.61 -1.88 1.77; B -0.90 -0.72 -2.42; N -1.59 -2.06 0.66; B 2.20 0.43 -1.54; N 2.18 -1.01 -1.41; Ti 1.63 -2.28 0.04; Ti -2.07 0.95 -1.73; B -0.76 2.78 0.91; N -0.84 -0.95 2.93; N -0.19 -1.94 -2.53; Ti 2.81 1.03 1.19; B -0.40 0.67 -3.24; N -0.54 1.98 -2.62; N 0.59 -2.76 1.80; Ti -1.81 0.94 2.67; Ti 1.13 2.83 -1.52; Ti -1.13 -3.06 -1.13; N -0.30 3.46 -0.25"}, "moving_most_across_the_top": "N, 2.0 Å from the guest", "at_the_end": {"neighbours": {"N": {"count": 1, "shortest_Å": 2.16, "mean_Å": 2.16}, "Ti": {"count": 5, "shortest_Å": 2.56, "mean_Å": 2.85}}, "charge_e": 0.01, "volume_Å³": 24.0, "moment_μB": 0.0}, "jump_Å": 2.7, "neighbours_left_behind": 6, "other_atoms_that_moved_over_1_Å": ["N 2.9", "Ti 1.4"], "band": [[0.0, 0.0], [0.1, 0.84], [0.1, 1.85], [0.2, 2.13], [0.3, 1.75], [0.3, 1.49], [0.7, 1.62], [1.2, 1.48], [1.7, 1.66], [2.5, 0.95], [2.7, 0.82]], "other_bands'_tops_eV": ["3.80", "3.36 (to no well)", "7.74 (unfinished)"], "proposed_paths_that_gave_no_band": 1, "moved_with_spin": false, "rise_in_the_cell's_pressure_from_start_to_top_GPa": 1.19}}], "run_times": ["a search for paths on the learned potential PET-MAD-S 1.6 (121 atoms): 5,257 s on 16 vCPUs (Intel Xeon).", "r²SCAN relaxations and elastic bands in our DFT code, for a guest in a void, 13 runs (121 atoms): 32 to 93 s each on one H100.", "searches for saddles and their ends with a learned potential, and not DFT, 7 runs (121 atoms): 25 to 132 s each on one shared H100.", "searches for lower electronic states, and single points in r²SCAN, PBEsol and RPBE, in our DFT code, 7 runs (120 to 121 atoms): 36 to 104 s each on one H100.", "a search for paths on the learned potential PET-MAD-S 1.6, 2 runs (121 atoms): 1,504 to 5,141 s each on 4 vCPUs (AMD EPYC, Intel Xeon).", "r²SCAN relaxation of an element's crystal in our DFT code (2 atoms): 18 s on 8 vCPUs (AMD EPYC).", "PBEsol relaxation of an element's crystal in our DFT code (2 atoms): 12 s on 8 vCPUs (AMD EPYC).", "RPBE relaxation of an element's crystal in our DFT code (2 atoms): 16 s on 8 vCPUs (AMD EPYC).", "searches for lower electronic states, and single points in r²SCAN, PBEsol and RPBE, in our DFT code, 2 runs (120 atoms): 26 to 29 s each on one H200."]}